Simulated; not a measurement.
{"formula": "Cu2HfTeSe2", "space_group": "C2/m", "property": "effective masses", "method": {"name": "r²SCAN without spin–orbit coupling or phonons, as the bare bands' conductivity masses, averaged over each edge's carriers at 300 K", "program": "The DFT code and BoltzTraP2 26.3.1"}, "notes": ["A carrier's mass is the harmonic mean over directions.", "The distance to the next band is the least at one k-point, among the states within 0.1 eV of the edge.", "Spin–orbit coupling on its heavy atoms can change the masses markedly.", "Coordinates of k are in the reciprocal axes of the conventional cell.", "The remaining notes are on the crystal's structure and ground state.", "r²SCAN puts Cu's and Ag's filled d levels too high, so such a compound's gap is typically 0.6 to 1.1 eV too narrow, and can close."], "caution": "Some of these results are doubtful; see the notes after them.", "values": {"electron_mass_mₑ": 0.71, "electron_masses_by_direction_mₑ": {"along b": 0.33, "at 13° from [101]": 1.4, "at 23° from c": 2.2}, "electron_density_of_states_mass_mₑ": 1.0, "effective_density_of_conduction_states_at_300_K_per_cm3": 2.6e+19, "conduction_bottom_at": "zone-boundary point k = (0, 0, 0.5)", "distance_to_the_next_conduction_band_eV": 0.4, "hole_mass_mₑ": 0.29, "hole_masses_by_direction_mₑ": {"along b": 0.12, "at 5° from c": 0.59, "at 5° from the normal to the bc plane": 2.8}, "hole_density_of_states_mass_mₑ": 0.54, "effective_density_of_valence_states_at_300_K_per_cm3": 1e+19, "valence_top_at": "Γ", "distance_to_the_next_valence_band_eV": 0.42}, "structure": {"cell": {"a": 19.771, "b": 3.958, "c": 7.204, "beta": 100.06}, "sites": [["Cu", "4i", 0.0467, 0, 0.1555], ["Cu", "4i", 0.2882, 0, 0.5765], ["Hf", "4i", 0.3593, 0, 0.9551], ["Te", "4i", 0.2505, 0, 0.2166], ["Se", "4i", 0.0793, 0, 0.8407], ["Se", "4i", 0.4135, 0, 0.6605]], "relaxed_in": "r²SCAN", "starting_structure": "a calculated one from the Open Quantum Materials Database"}, "ground_state": {"method": "r²SCAN", "program": "dft", "energy_above_hull_meV_per_atom": 49, "magnetic_order": "none"}, "notes_on_the_results": {"notes": ["The gap of these bands, 0.42 eV, is well under HSE06's with spin–orbit coupling, 0.75, so a light band's mass is probably too light."], "on_the_method": {"known_error": "These bands' gap is far from HSE06's, which our tests don't cover, and a light band's mass can then be off by a factor of two or more."}}, "run_times": {"this_property": ["r²SCAN single point with band energies, 6 runs (12 atoms, 96 k-points): from 14 s (bands at 64 k-points) to 41 s (bands at 320 k-points) on 16 vCPUs (AMD EPYC), summing to 2.8 min.", "BoltzTraP2, band interpolation and Boltzmann transport (12 atoms, 4 bands, 615 irreducible k-points): 30 s on 4 vCPUs (AMD EPYC).", "Together these used 46 vCPU-minutes."]}}